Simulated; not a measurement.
{"subject": "Diffusion of one Ti adatom on Au(111)", "series": ["Adatoms on Au(111), in which the adatom changes", "Ti adatoms on metals' close-packed faces, in which the substrate's metal changes"], "substrate": "The cell has Au₆₄ and one adatom, in 11.60 × 11.60 Å at 60°, and is 22.6 Å high. It was cut from the fcc crystal (a = 4.101 Å in r²SCAN+rVV10), with close-packed rows along x, and its lowest 32 atoms are held. The clean slab was relaxed in each semilocal method, also from one random shake, which found nothing lower by over 0.02 eV. No other reconstruction was tried, whatever the real face does.", "method": {"r²SCAN+rVV10": "Plane-wave PAW in the DFT code, with a cutoff of 450 eV (the middle of a smooth one), 3 × 3 k-points centred on Γ, Gaussian smearing of 0.15 eV extrapolated to zero, and a dipole correction. Spin is collinear, with a free moment. Each site and saddle is converged to 0.03 eV/Å on DFT's own forces, and each saddle's DFT curvature along its path is negative or nearly zero, unless a doubt says otherwise. Forces had an SCF tolerance of 1e-6 eV an atom, which is looser than the default. Each energy had the default, and the program's search for lower electronic states.", "PBEsol": "Converged in the same way at its own lattice constant (-0.4%), with a cutoff of 420 eV. r²SCAN+rVV10's points didn't give its barriers, so it had a search of its own, from those paths.", "RPBE": "Converged in the same way at its own lattice constant (+2.4%), with a cutoff of 420 eV. Its points began at r²SCAN+rVV10's, and it had no search of its own for other sites or paths.", "search": "The learned potential PET-MAD-S v1.6.0 and then PET-OMat-S v1.0.0, corrected to this case's 35 r²SCAN+rVV10 points, proposed the structures. From 6 unlike places it found 3 sites and traced 2 paths between sites, and 6 exchanges with one surface atom, of which DFT followed the lowest if it came within about 0.6 eV of the hops. Every energy here is DFT's, but which sites a saddle joins, and the stability of each point in other directions, rest on that corrected potential.", "left_out": "The energies have no zero-point or thermal part, and no spin–orbit coupling. The cell is neutral, and the surface has no defects but those named."}, "known_errors": ["Against 87 measured barriers on flat faces, mostly of metals, r²SCAN+rVV10's median error is 26% (0.08 eV), more often too high than too low, which misses our mark of 20%. Between cases that share an adatom or a substrate and differ by over 0.1 eV, it has the right order in 169 of 186 pairs, with a mean error of 47% of the mean difference. The measurements have errors too, and those of different laboratories sometimes differ severalfold. On the 67 that all three have, the median errors are 25% in r²SCAN+rVV10, 26% in PBEsol and 19% in RPBE.", "Against 26 measured adsorption energies of metal atoms, nearly all on metals, r²SCAN+rVV10's median error is 26% (0.53 eV; always guessing the measured median gives 15%), and it binds too strongly in 21. That misses our mark of 10%.", "A harder search from other starts, begun on another potential, was made for 24 random cases of this sort. It changed none of 31 barriers by over 0.03 eV, and 2 more had a value in only one of the searches. Rearranged structures are only met by chance, and it met one over 0.1 eV below the usual search's lowest in 1 of those cases. In one its lowest site was 1.6 eV (20%) higher.", "In 15 random cases on flat metals, two more layers with a finer k-mesh and more vacuum changed barriers by a mean of 0.01 eV (2% of their mean size) and at most 0.03 eV, and adsorption energies by a mean of 0.04 eV (1% or less of their mean size) and at most 0.14 eV. In 1 case the larger cell gave no barrier. In one more the two cells' lowest sites were unlike structures, 2.8 eV apart.", "In 11 random cases on flat metals, a wider cell changed barriers by a mean of 0.01 eV (3% of their mean size) and at most 0.07 eV, and adsorption energies by a mean of 0.04 eV (1% of their mean size) and at most 0.11 eV. In one more the two cells' lowest sites were unlike structures, 1.1 eV apart."], "meanings": "An adsorption energy is from the clean slab and the free atom, and is negative where the atom binds. A barrier for hopping is the highest saddle on the lowest route that was found from the adatom's lowest site to a copy of it, less that site's energy. A structure counts as rearranged, and not as a site, if an atom of the slab has left its place, or if the adatom lies over 2 Å below where it would touch the slab from above (by covalent radii). In an exchange the adatom takes a surface atom's place, and that atom becomes the adatom. Its barrier also counts from the lowest site.", "doubts": ["Some of these results are doubtful; see the notes after them."], "energies_eV": {"barrier for hopping, in the easiest direction": {"r²SCAN+rVV10": 0.028, "PBEsol": 0.064, "RPBE": 0.029}, "barrier for exchange with a surface atom": {"r²SCAN+rVV10": 0.339, "PBEsol": 0.451, "RPBE": 0.118}, "adsorption energy": {"r²SCAN+rVV10": -3.605, "PBEsol": -4.306, "RPBE": -3.299}, "energy after an exchange, from the adatom's lowest site": {"r²SCAN+rVV10": -1.451}}, "not_found": ["The adsorption energy in the rearranged structure isn't given in r²SCAN+rVV10, as a structure that it uses has a whole endless row of the surface slid along, which only so small a cell allows."], "agreement_between_methods": ["The barrier for hopping spans 0.036 eV among these 3 methods, or 89% of their mean size.", "The adsorption energy spans 1.007 eV among these 3 methods, or 27% of their mean size.", "Of the easiest hop and exchange, the easiest hop is lower in r²SCAN+rVV10, PBEsol and RPBE.", "They agree on the sign of each energy that more than one of them gives."], "rates_per_second": {"about": "At 25, 100, 250 and 400 °C, for crossing one copy of that saddle from the site that its barrier counts from, by transition-state theory with no tunnelling or recrossing. Every method takes r²SCAN+rVV10's prefactors, which treat the adatom alone, on a held slab, as a quantum harmonic oscillator. The prefactors haven't been checked against measurements, and an error of 0.1 eV in a barrier changes a rate 49-fold at 25 °C and 5.6-fold at 400 °C.", "hopping, in the easiest direction": {"prefactor": "3.0e12, 3.0e12, 2.9e12, 2.9e12 (from vibrations of 2.2, 5.2 and 6.0 THz at the site, and 4.0 and 5.8 THz across the saddle)", "note": "The barrier is under 3 kT from 25 °C in r²SCAN+rVV10, PBEsol and RPBE. The motion is then no longer by separate hops, and the rate is only a scale.", "r²SCAN+rVV10": "1.0e12, 1.2e12, 1.6e12, 1.8e12", "PBEsol": "2.5e11, 4.0e11, 7.1e11, 9.7e11", "RPBE": "9.7e11, 1.2e12, 1.5e12, 1.8e12", "fastest_over_slowest": "4.1, 3.1, 2.2, 1.9"}, "exchange with a surface atom": {"prefactor": "3.0e12, 3.0e12, 2.9e12, 2.9e12 (assumed to be that for hopping in the easiest direction, so these rates may be tenfold off or more)", "note": "The barrier is under 3 kT from 250 °C in RPBE. The motion is then no longer by separate hops, and the rate is only a scale.", "r²SCAN+rVV10": "5.6e6, 7.8e7, 1.6e9, 8.5e9", "PBEsol": "7.1e4, 2.4e6, 1.3e8, 1.2e9", "RPBE": "3.0e10, 7.5e10, 2.1e11, 3.8e11", "fastest_over_slowest": "4.3e5, 3.1e4, 1.6e3, 3.1e2"}}, "routes_in_r²SCAN+rVV10": {"barrier for hopping, in the easiest direction": "Routes of this height span the whole plane. On the corrected potential one of them has 4 moves, of 0.8, 1.0, 0.7 and 0.8 Å, and advances by (-2.9, 0.0) Å.", "barrier for exchange with a surface atom": "On the corrected potential the Au atom that is pushed out ends 2.8 Å from where the adatom was."}, "sites_and_saddles_in_r²SCAN+rVV10": {"lowest site": {"place": "a bridge", "nearest_neighbours_A": "2 Au at 2.53, 1 Au at 2.81, 1 Au at 2.95", "height_over_the_clean_slab's_outermost_atom_A": 1.8, "most_displaced_atom_of_the_slab": "Au, by 0.28 Å", "adatom's_Bader_charge_e": 1.25, "adatom's_Hirshfeld_moment_muB": 1.78, "cell's_moment_muB": 2.02, "change_in_the_work_function_eV": -0.91, "atoms_around_the_adatom_A": "Ti 0.00 0.00 0.00; Au 1.72 0.13 -1.85; Au -1.72 0.13 -1.85; Au 0.00 -2.29 -1.63; Au 0.00 2.46 -1.63; Au 0.00 -0.72 -4.15; Au -2.92 -2.44 -1.79; Au 2.92 -2.44 -1.79"}, "saddle of the hop": {"energy_over_the_lowest_site_eV": 0.028, "place": "0.2 Å from an fcc hollow (above no atom of the second layer)", "nearest_neighbours_A": "2 Au at 2.55, 1 Au at 2.64", "height_over_the_clean_slab's_outermost_atom_A": 1.82, "most_displaced_atom_of_the_slab": "Au, by 0.21 Å", "adatom's_Bader_charge_e": 1.23, "adatom's_Hirshfeld_moment_muB": 1.84, "cell's_moment_muB": 2.18, "change_in_the_work_function_eV": -0.93, "adatom's_rough_share_of_the_motion_along_the_path": 0.6, "atoms_around_the_adatom_A": "Ti 0.00 0.00 0.00; Au 1.65 -0.70 -1.81; Au -1.66 -0.69 -1.81; Au -0.01 1.97 -1.75; Au -0.01 -3.05 -1.75; Au 2.88 1.89 -1.80; Au -2.91 1.89 -1.81"}, "saddle of the exchange": {"energy_over_the_lowest_site_eV": 0.339, "nearest_neighbours_A": "1 Au at 2.44, 2 Au at 2.52", "height_over_the_clean_slab's_outermost_atom_A": 1.55, "most_displaced_atom_of_the_slab": "Au, by 1.54 Å, with its neighbours 1 Ti at 2.44, 2 Au at 2.66 Å", "adatom's_Bader_charge_e": 1.38, "adatom's_Hirshfeld_moment_muB": 1.44, "cell's_moment_muB": 1.78, "change_in_the_work_function_eV": -0.52, "adatom's_rough_share_of_the_motion_along_the_path": 0.28, "atoms_around_the_adatom_A": "Ti 0.00 0.00 0.00; Au 0.00 -2.42 -0.29; Au -1.59 1.13 -1.60; Au 1.60 1.13 -1.59; Au -2.59 -1.48 -1.41; Au 2.60 -1.49 -1.41; Au 0.00 0.12 -3.84; Au 0.00 3.53 -1.56"}, "end of the exchange": {"energy_over_the_lowest_site_eV": -1.451, "nearest_neighbours_A": "1 Au at 2.54, 1 Au at 2.74, 2 Au at 2.76, 2 Au at 2.78, 2 Au at 2.86", "height_over_the_clean_slab's_outermost_atom_A": -0.14, "most_displaced_atom_of_the_slab": "Au, by 2.37 Å, with its neighbours 1 Ti at 2.54, 2 Au at 2.74 Å", "place": "in the place of the atom that it pushed out", "adatom's_Bader_charge_e": 1.61, "adatom's_Hirshfeld_moment_muB": 0.6, "cell's_moment_muB": 0.82, "change_in_the_work_function_eV": -0.22, "atoms_around_the_adatom_A": "Ti 0.00 0.00 0.00; Au 0.00 -1.47 2.07; Au 0.00 1.58 -2.25; Au -1.43 2.36 0.19; Au 1.43 2.36 0.19; Au -1.43 -0.92 -2.20; Au 1.43 -0.92 -2.20; Au -2.85 -0.09 0.18; Au 2.85 -0.09 0.18; Au 1.52 -2.65 0.13; Au -1.52 -2.65 0.13; Au -2.90 1.58 -2.24; Au 2.90 1.58 -2.24; Au 0.00 -3.45 -2.23"}, "other site 1": {"energy_over_the_lowest_site_eV": 0.005, "place": "an hcp hollow (above an atom of the second layer)", "nearest_neighbours_A": "3 Au at 2.56", "height_over_the_clean_slab's_outermost_atom_A": 1.77, "most_displaced_atom_of_the_slab": "Au, by 0.20 Å", "adatom's_Bader_charge_e": 1.23, "adatom's_Hirshfeld_moment_muB": 1.83, "cell's_moment_muB": 2.18, "change_in_the_work_function_eV": -0.88, "atoms_around_the_adatom_A": "Ti 0.00 0.00 0.00; Au 1.60 0.94 -1.76; Au -0.02 -1.86 -1.76; Au -1.63 0.93 -1.75; Au 2.86 -1.66 -1.74; Au -0.02 3.32 -1.74; Au -2.90 -1.66 -1.74; Au -0.02 0.00 -4.09"}, "rearranged structure": {"energy_over_the_lowest_site_eV": -0.919, "nearest_neighbours_A": "2 Au at 2.75, 1 Au at 2.77, 2 Au at 2.79, 2 Au at 2.83, 1 Au at 2.87, 1 Au at 2.89", "height_over_the_clean_slab's_outermost_atom_A": -0.14, "most_displaced_atom_of_the_slab": "Au, by 1.99 Å, with its neighbours 1 Au at 2.66, 2 Au at 2.68 Å", "adatom's_Bader_charge_e": 1.55, "adatom's_Hirshfeld_moment_muB": 1.03, "cell's_moment_muB": 1.39, "change_in_the_work_function_eV": -0.21, "atoms_around_the_adatom_A": "Ti 0.00 0.00 0.00; Au 1.39 0.84 -2.22; Au -2.74 0.04 0.24; Au -0.04 -1.66 -2.22; Au -1.50 0.83 -2.20; Au 2.78 -0.01 0.22; Au 1.39 2.46 0.22; Au 1.39 -2.46 0.22; Au -1.44 -2.48 0.19; Au -1.42 2.50 0.21; Au 2.87 -1.67 -2.23; Au -0.03 3.36 -2.24; Au -2.96 -1.68 -2.21"}}, "in_the_other_searches": {"PBEsol": {"lowest site": {"place": "an hcp hollow (above an atom of the second layer)", "nearest_neighbours_A": "3 Au at 2.48", "size_of_the_adatom's_moment_muB": 1.12}, "saddle of the easiest hop": {"place": "0.3 Å from a bridge", "nearest_neighbours_A": "2 Au at 2.46, 1 Au at 2.67", "size_of_the_adatom's_moment_muB": 1.27}}}, "clean_surface": {"work_function_eV": {"r²SCAN+rVV10": 5.18, "PBEsol": 5.23, "RPBE": 4.95}, "top_layer's_d_band_centre_from_the_Fermi_level_eV": {"r²SCAN+rVV10": {"Au": -3.71}}}, "free_atom": {"moment_muB": {"r²SCAN+rVV10": 4.0, "PBEsol": 4.0, "RPBE": 3.7}, "note": "Each is that method's lowest state, while the real atom has 2 unpaired electrons (by ASE's table)."}, "notes_on_the_results": {"doubts": ["The search met a structure in which the atom has gone beneath the surface, or displaced or reacted with its atoms, and which is 0.92 eV lower in r²SCAN+rVV10 and 1.05 eV lower in PBEsol. So any barriers are those of a metastable adatom, and the barrier to that structure, which wasn't calculated, may be lower.", "At the rearranged structure an atom far from the adatom has moved by 1.7 Å, so its energy probably depends on the cell's size."]}, "run_times": ["r²SCAN+rVV10 relaxation of a bulk metal in the DFT code (1 atoms): 8 s on 8 vCPUs (AMD EPYC).", "r²SCAN+rVV10 relaxation of a clean slab (64 atoms): 400 s on 16 vCPUs (AMD EPYC).", "search for sites and paths on the learned potential PET-MAD-S v1.6.0 (65 atoms): 211 s on 8 vCPUs (AMD EPYC).", "r²SCAN+rVV10 single points that steer the search in the DFT code, 7 runs (65 atoms): 161 to 1,013 s each on 16 vCPUs (AMD EPYC, AMD EPYC 9755, Intel Xeon 6975P-C).", "search for sites and paths on the learned potential PET-OMat-S v1.0.0, corrected to the DFT points so far, 8 runs (65 atoms): 150 to 338 s each on 8 vCPUs (AMD EPYC, Intel Xeon).", "r²SCAN+rVV10 points that settle a minimum, and its search for lower states, in the DFT code, 5 runs (65 atoms): 363 to 2,932 s each on 16 vCPUs (AMD EPYC, Intel Xeon).", "r²SCAN+rVV10 points that settle a saddle, and its search for lower states, in the DFT code, 4 runs (65 atoms): 593 to 6,559 s each on 16 vCPUs (AMD EPYC, Intel Xeon).", "r²SCAN+rVV10 single point of a clean slab, with the search for lower states, in the DFT code (64 atoms): 299 s on 16 vCPUs (AMD EPYC).", "r²SCAN+rVV10 states of a free atom in the DFT code (1 atoms): 146 s on 8 vCPUs (AMD EPYC).", "r²SCAN+rVV10 single points for the adatom's vibrations in the DFT code, 2 runs (65 atoms): 1,676 s each on 16 vCPUs (Intel Xeon).", "PBEsol relaxation of a bulk metal in the DFT code (1 atoms): 7 s on 8 vCPUs (AMD EPYC).", "PBEsol relaxation of a clean slab, 2 runs (64 atoms): 18 to 185 s each on 16 vCPUs (AMD EPYC).", "PBEsol single point of a clean slab, with the search for lower states, in the DFT code (64 atoms): 193 s on 16 vCPUs (AMD EPYC).", "PBEsol states of a free atom in the DFT code (1 atoms): 24 s on 8 vCPUs (AMD EPYC).", "PBEsol points that settle a saddle, and its search for lower states, in the DFT code, 3 runs (65 atoms): 471 to 621 s each on 16 vCPUs (AMD EPYC).", "PBEsol points that settle a minimum, and its search for lower states, in the DFT code, 5 runs (65 atoms): 381 to 901 s each on 16 vCPUs (AMD EPYC, Intel Xeon).", "PBEsol single points that steer the search in the DFT code, 2 runs (65 atoms): 272 to 382 s each on 16 vCPUs (Intel Xeon).", "RPBE relaxation of a bulk metal in the DFT code (1 atoms): 7 s on 8 vCPUs (AMD EPYC).", "RPBE relaxation of a clean slab, 2 runs (64 atoms): 19 to 195 s each on 16 vCPUs (AMD EPYC).", "RPBE single point of a clean slab, with the search for lower states, in the DFT code (64 atoms): 187 s on 16 vCPUs (AMD EPYC).", "RPBE states of a free atom in the DFT code (1 atoms): 65 s on 8 vCPUs (AMD EPYC).", "RPBE points that settle a saddle, and its search for lower states, in the DFT code, 3 runs (65 atoms): 470 to 699 s each on 16 vCPUs (AMD EPYC, Intel Xeon).", "RPBE points that settle a minimum, and its search for lower states, in the DFT code, 3 runs (65 atoms): 259 to 536 s each on 16 vCPUs (AMD EPYC)."]}